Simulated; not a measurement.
{"material": "amorphous Pr₀.₆La₀.₄O₁.₀₉N₀.₂₇ on 4H-SiC", "family": "amorphous insulators on GaN and silicon carbide", "design": {"channel": "4H-SiC", "host": "Pr", "guest": "La", "share": 0.4, "nitrogen": 0.2}, "what": "one cell of amorphous Pr₀.₆La₀.₄O₁.₀₉N₀.₂₇", "formula": "La15Pr23N10O42", "method": "Quenched from the melt with the learned potential PET-MAD, which also gave the vibrations, and relaxed with its cell in r²SCAN (our DFT code). The gap with vibrations is from one snapshot, so its difference from the gap at rest is noisy. A gap is at Γ. It passes over one filled level for every 20 anions, and up to as many empty ones that are spread over fewer than ten atoms. The optical permittivity is from r²SCAN in VASP.", "check_against_measurements": {"summary": "Barriers for holes were compared with 18 photoemission values from three groups, mostly of simple oxides on GaN. A change of insulator within one group's values was 0.63 eV off, against 1.03 eV for predicting no change, but among the metal oxides alone it was hardly better than predicting no change. Barriers for electrons failed the same check (1.6 eV off, no better than no change), and oxynitrides, the interface's own dipole and the other properties are unchecked.", "properties": {"barrier for holes": {"bar": "missed, with an error in a change of 0.63 eV, where 0.5 was allowed and predicting no change gives 1.03", "least_change_taken_as_resolved": "0.65 eV"}}, "failed": {"barrier for electrons": "an error in a change of 1.63 eV, against a bar of 0.50 and 1.60 for predicting no change"}}, "known_limit": "Against 12 measured cases on GaN and SiC, ten of this method's conduction edges were within about 0.8 eV, as often high as low. MgO's was about 3 eV too low, and that of an oxide of Al and Ti 1.5 eV too high. So a change in the barrier for electrons between insulators was no better than predicting none. Where our DFT code holds a lanthanide's 4f shell in the core, it uses pslibrary's PAW files with an added f projector. That projector was set by agreement with VASP, so a repeat in VASP isn't wholly independent.", "caveats": ["The learned potential treated Pr as La. DFT has Pr with its 4f shell in the core, so the edges leave out any 4f levels.", "By our own rule, a cell is partly crystallised if its cations' strongest Bragg peak is over half a perfect crystal's. Glassy ones have 0.15 to 0.4 of it, and some lie between.", "The hybrid's gaps of these glasses can miss those of real films by about 2 eV either way. Silica's is 9.9 eV against a measured 8.9 (Afanas'ev and Stesmans, 2000), and MgO's barriers on GaN are 2.3 eV for holes and 0.1 for electrons, against a measured 1.2 and 2.8 (Supardan and colleagues, 2019)."], "quench_ps": 13.8, "partly_crystallised": false, "density_g_cm3": 6.192, "optical_permittivity_zz": 4.829, "gap_ev": {"r2scan": 2.619, "hse06": 3.31, "dielectric_dependent_pbe0": 3.718, "dielectric_dependent_pbe0_with_vibrations": 3.527}, "cations": {"La": {"anions_around": 5.6, "median_bond_angstrom": 2.435}, "Pr": {"anions_around": 5.783, "median_bond_angstrom": 2.428}}, "largest_force_left_ev_angstrom": 0.336, "structure_from_learned_potential": {"lattice_angstrom": [[11.865, 0.0, 0.0], [0.0, 11.865, 0.0], [0.0, 0.0, 11.865]], "sites_fractional": [["Pr", 0.0314, 0.1644, 0.3799], ["Pr", 0.9819, 0.3648, 0.0207], ["N", 0.6037, 0.6666, 0.1139], ["O", 0.1288, 0.0916, 0.0561], ["Pr", 0.3547, 0.4474, 0.03], ["O", 0.4387, 0.9117, 0.6442], ["Pr", 0.9987, 0.3423, 0.7089], ["O", 0.8123, 0.4721, 0.617], ["La", 0.5382, 0.644, 0.9157], ["Pr", 0.4136, 0.0089, 0.2462], ["O", 0.1199, 0.1834, 0.6669], ["N", 0.6007, 0.107, 0.8342], ["La", 0.4257, 0.3646, 0.7327], ["Pr", 0.4577, 0.6515, 0.2428], ["O", 0.5519, 0.397, 0.9498], ["O", 0.9484, 0.8118, 0.4443], ["O", 0.8047, 0.036, 0.0582], ["La", 0.7895, 0.1764, 0.1875], ["O", 0.734, 0.5507, 0.9324], ["O", 0.3592, 0.836, 0.3371], ["Pr", 0.909, 0.4425, 0.3211], ["O", 0.3914, 0.1948, 0.1785], ["N", 0.0602, 0.5765, 0.3526], ["N", 0.4806, 0.4573, 0.21], ["N", 0.3207, 0.6442, 0.0939], ["O", 0.1558, 0.9669, 0.5494], ["O", 0.9213, 0.5461, 0.1325], ["N", 0.1697, 0.4064, 0.0919], ["Pr", 0.9894, 0.9579, 0.0996], ["O", 0.9241, 0.0259, 0.2685], ["La", 0.9424, 0.6313, 0.5645], ["Pr", 0.2783, 0.1337, 0.5131], ["Pr", 0.1321, 0.5942, 0.1588], ["Pr", 0.6506, 0.5222, 0.5079], ["O", 0.3835, 0.1788, 0.6713], ["La", 0.905, 0.713, 0.2698], ["O", 0.3537, 0.4647, 0.5758], ["N", 0.6344, 0.8158, 0.8917], ["O", 0.214, 0.7026, 0.6467], ["Pr", 0.806, 0.9459, 0.4115], ["O", 0.2581, 0.9698, 0.867], ["Pr", 0.52, 0.8693, 0.4654], ["Pr", 0.7108, 0.4261, 0.7902], ["O", 0.9751, 0.3371, 0.473], ["O", 0.0813, 0.5031, 0.6343], ["O", 0.712, 0.3678, 0.3651], ["Pr", 0.4112, 0.6372, 0.6405], ["La", 0.257, 0.8791, 0.6976], ["O", 0.008, 0.2322, 0.8775], ["O", 0.6132, 0.2449, 0.1735], ["O", 0.8833, 0.9765, 0.7934], ["O", 0.9655, 0.2716, 0.2231], ["O", 0.9878, 0.4864, 0.8635], ["Pr", 0.6682, 0.8587, 0.0946], ["O", 0.8235, 0.2513, 0.7206], ["La", 0.5155, 0.2026, 0.0031], ["O", 0.3304, 0.5094, 0.8299], ["O", 0.1008, 0.7121, 0.9542], ["La", 0.752, 0.8452, 0.7368], ["La", 0.1634, 0.8569, 0.3761], ["Pr", 0.5599, 0.1135, 0.6359], ["La", 0.4998, 0.3017, 0.316], ["O", 0.0853, 0.8077, 0.2015], ["O", 0.5224, 0.671, 0.4728], ["Pr", 0.2017, 0.2299, 0.1887], ["O", 0.8063, 0.6058, 0.4095], ["N", 0.5692, 0.5418, 0.7131], ["O", 0.2095, 0.0358, 0.3153], ["Pr", 0.1817, 0.4517, 0.4694], ["N", 0.2175, 0.2751, 0.3897], ["La", 0.2608, 0.8104, 0.0078], ["N", 0.8843, 0.1005, 0.5003], ["Pr", 0.9944, 0.0375, 0.648], ["O", 0.6301, 0.9209, 0.2973], ["O", 0.681, 0.9331, 0.5696], ["O", 0.3488, 0.2616, 0.9193], ["O", 0.4611, 0.0853, 0.4316], ["Pr", 0.8016, 0.1349, 0.8816], ["La", 0.1569, 0.5896, 0.8024], ["Pr", 0.4834, 0.942, 0.862], ["La", 0.8926, 0.6591, 0.9438], ["O", 0.8905, 0.7105, 0.7381], ["La", 0.1934, 0.1538, 0.8784], ["O", 0.7926, 0.2893, 0.0237], ["O", 0.3723, 0.7612, 0.8475], ["O", 0.861, 0.7958, 0.0939], ["O", 0.5985, 0.3076, 0.6019], ["La", 0.7853, 0.2735, 0.5298], ["O", 0.4703, 0.9629, 0.0603], ["Pr", 0.6633, 0.4629, 0.1074]]}, "structure_after_r2scan": {"lattice_angstrom": [[11.968, -0.037, 0.278], [-0.037, 12.377, -0.122], [0.278, -0.122, 11.118]], "sites_fractional": [["Pr", 0.0165, 0.1816, 0.3355], ["Pr", 0.9914, 0.3309, 0.039], ["N", 0.6059, 0.6757, 0.1385], ["O", 0.0828, 0.1524, 0.0893], ["Pr", 0.3616, 0.4382, 0.0188], ["O", 0.4312, 0.8927, 0.6525], ["Pr", 0.9771, 0.3514, 0.6903], ["O", 0.8126, 0.4572, 0.5904], ["La", 0.5486, 0.6371, 0.9427], ["Pr", 0.4388, 0.004, 0.241], ["O", 0.1306, 0.2217, 0.6516], ["N", 0.5948, 0.0789, 0.8319], ["La", 0.4164, 0.3718, 0.6962], ["Pr", 0.457, 0.6312, 0.2601], ["O", 0.5207, 0.3682, 0.876], ["O", 0.9811, 0.8438, 0.4434], ["O", 0.8119, 0.0191, 0.0336], ["La", 0.7547, 0.1384, 0.1941], ["O", 0.7206, 0.5274, 0.95], ["O", 0.3674, 0.8336, 0.318], ["Pr", 0.9094, 0.4656, 0.3465], ["O", 0.4504, 0.1807, 0.1804], ["N", 0.0779, 0.5868, 0.3592], ["N", 0.4945, 0.4367, 0.1828], ["N", 0.3289, 0.6233, 0.1008], ["O", 0.1627, 0.9832, 0.5666], ["O", 0.9249, 0.5243, 0.1416], ["N", 0.1676, 0.3887, 0.0998], ["Pr", 0.9994, 0.9747, 0.0597], ["O", 0.9184, 0.0317, 0.2488], ["La", 0.0011, 0.6672, 0.5656], ["Pr", 0.2742, 0.1403, 0.5095], ["Pr", 0.1363, 0.5656, 0.1503], ["Pr", 0.6801, 0.5769, 0.5057], ["O", 0.3683, 0.1754, 0.6964], ["La", 0.9501, 0.7312, 0.2652], ["O", 0.3559, 0.4896, 0.5487], ["N", 0.6416, 0.7982, 0.8969], ["O", 0.1783, 0.7171, 0.6536], ["Pr", 0.8284, 0.957, 0.4198], ["O", 0.1508, 0.9837, 0.8766], ["Pr", 0.5242, 0.8709, 0.4641], ["Pr", 0.6921, 0.4258, 0.7777], ["O", 0.0041, 0.3418, 0.4563], ["O", 0.0849, 0.5029, 0.6322], ["O", 0.7072, 0.4486, 0.3548], ["Pr", 0.4132, 0.6466, 0.65], ["La", 0.239, 0.8773, 0.7213], ["O", 0.9872, 0.2091, 0.8526], ["O", 0.651, 0.2128, 0.3482], ["O", 0.8757, 0.9792, 0.7663], ["O", 0.8922, 0.286, 0.233], ["O", 0.9901, 0.4605, 0.8731], ["Pr", 0.6941, 0.8457, 0.0988], ["O", 0.7925, 0.263, 0.7132], ["La", 0.5166, 0.2058, 0.9771], ["O", 0.3294, 0.5063, 0.8224], ["O", 0.0943, 0.6737, 0.9797], ["La", 0.7685, 0.8334, 0.7348], ["La", 0.1808, 0.884, 0.3725], ["Pr", 0.5424, 0.1105, 0.6325], ["La", 0.4852, 0.3119, 0.3453], ["O", 0.1057, 0.8454, 0.1851], ["O", 0.5183, 0.684, 0.4696], ["Pr", 0.2514, 0.2169, 0.1741], ["O", 0.8435, 0.6553, 0.4277], ["N", 0.5731, 0.5591, 0.7023], ["O", 0.2328, 0.0527, 0.3056], ["Pr", 0.1866, 0.4437, 0.4568], ["N", 0.2781, 0.2849, 0.3756], ["La", 0.2694, 0.7924, 0.0458], ["N", 0.8933, 0.1184, 0.4932], ["Pr", 0.0039, 0.0712, 0.6524], ["O", 0.6375, 0.9548, 0.2749], ["O", 0.6841, 0.9125, 0.5643], ["O", 0.3256, 0.2415, 0.9702], ["O", 0.4495, 0.0575, 0.4549], ["Pr", 0.7866, 0.1298, 0.8648], ["La", 0.1563, 0.5777, 0.8086], ["Pr", 0.496, 0.9128, 0.8574], ["La", 0.8941, 0.6267, 0.9539], ["O", 0.8967, 0.6959, 0.7509], ["La", 0.1868, 0.167, 0.8577], ["O", 0.713, 0.2585, 0.0324], ["O", 0.3519, 0.7621, 0.8497], ["O", 0.8761, 0.7885, 0.0902], ["O", 0.572, 0.2937, 0.5848], ["La", 0.7626, 0.2828, 0.5009], ["O", 0.4143, 0.9342, 0.0474], ["Pr", 0.684, 0.4436, 0.139]]}, "run_times": ["r²SCAN and HSE06 on the channel's crystal in our DFT code (8 atoms): 8 s on 16 vCPUs (Intel Xeon).", "melt, quench and vibrations of the glass with PET-MAD, 6 runs (90 atoms): 618 to 2,422 s each on 4 vCPUs (AMD EPYC, Intel Xeon).", "r²SCAN relaxation of the glass in our DFT code, 6 runs (90 atoms): 426 to 1,039 s each on 16 vCPUs (Intel Xeon).", "levels of the glass in our DFT code, once with HSE06 and twice with dielectric-dependent PBE0, 6 runs (90 atoms): 264 to 1,221 s each on 16 vCPUs (AMD EPYC, Intel Xeon).", "melt and quench of the insulator on the channel with PET-MAD, 10 runs (266 atoms): 526 to 1,478 s each on 16 vCPUs (AMD EPYC, Intel Xeon).", "r²SCAN relaxation of the stack in our DFT code, 10 runs (362 atoms): 321 to 857 s each on 16 vCPUs (AMD EPYC, Intel Xeon)."]}